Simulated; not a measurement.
{"property": "binding of a point defect to a dislocation", "host": "GaP", "host_structure": "zinc-blende", "dislocation": "30° Shockley partial", "burgers_vector": "1/6⟨112⟩, 2.23 Å long", "line": "⟨110⟩", "glide_plane": "{111}", "core": "P core", "form": "glide set, with its core atoms paired along the line", "defect": "Cu in place of Ga", "series": ["Substitutes for Ga, and its vacancy, at the 30° Shockley partial (P core) in GaP, by defect", "Cu in place of Ga at the dislocations of GaP, by dislocation"], "definition": "The defect's energy in the perfect crystal less that at its best place found at the core, each over the same cell without it, so that a positive value means attraction. The defect is defined by the atoms added and removed, and may take any shape. The main value has the Fermi level at the middle of each method's own gap, and on each side the charge that HSE06 makes stable there, among those found. The cores' own bands keep their filling.", "cell": "A periodic cell of 576 atoms, 15.4 Å long along the line, has two straight dislocations of opposite sign, joined by a ribbon of intrinsic stacking fault. Each lies 19 Å from the nearest other, and the cell was strained to cancel its mean stress, except along the line. The two cores are chemically unlike, and can carry opposite charges, which shifts each one's electrostatic potential. One dislocation takes the defect.", "method": "Plane-wave PAW DFT in our DFT code, at 0 K, with no vibrations or spin–orbit coupling. Every run has a cutoff of 330 eV (the middle of its fade, and below the program's default for many elements) and Gaussian smearing of 0.01 eV. r²SCAN relaxed the structures, at its own lattice. The values in HSE06 and a dielectric-dependent r²SCAN hybrid (10.7% exact exchange, which is 1/ε∞ in r²SCAN) are single points on those. Each supercell's energy follows our DFT code's search for lower electronic states, magnetic ones included. The reference is a perfect supercell of 576 atoms with the same length along the line. Forces are under 0.02 eV/Å, at the k-point (¼, ¼, ¼). Charged cells have Kumagai and Oba's correction, with r²SCAN's static permittivity (a mean of 11.4), and the two cells are aligned by the potential at the atoms farthest from the cores. A charge counts only where our own test finds its carriers bound to the defect, and not spread through the cell or along a core. A carrier that only a hybrid's own relaxation would trap is missed.", "search": "At the core the learned potential PET-MAD made 67 relaxations, from unlike sites and from random leaps. At each charge of the main search another learned potential relaxed 47 starts. DFT relaxed 16 structures: the lowest of those and some sites picked for their strain or bonding, and at other charges its own lowest and some with a bond opened. The perfect crystal was searched likewise, with 9 in DFT.", "known_errors": "This kind of calculation missed its small check against measurements. In Si, r²SCAN binds neutral O 44% and neutral B 90% more strongly than measured, and neutral Au 53% more weakly, though measurements average over sites. A weaker check of sites, mostly against images of nitride alloys, passed with 9 of 10: in eight cases in GaN, AlN and diamond (four from one experiment) r²SCAN puts the solute on the observed side of the core, as its size alone would, and in GaN it picks the dislocation that gathers more Al, but not the one that gathers more Mg. Binding energies in other hosts, and the charge levels, are unchecked. In 15 repeats, a cell with 1.8 times the atoms changed r²SCAN's binding by 0.025 eV (3%) on average, and by up to 0.08 eV (20%) for a charged dopant in GaAs. In 5, a longer line changed it by 0.016 eV (1%) on average. In 29 random cases, two searches from different seeds, one twice as wide and neither with exchanges of atoms, gave main values within 0.05 eV in 25. For a vacancy and an interstitial in SiC they differed by 0.6 and 0.7 eV (19 and 66%). In 6 cases the energy at some charge differed by over 0.1 eV, so the other charges and the levels are less sure. On 67 bindings in 14 semiconductors, r²SCAN in VASP differed by 0.024 eV (2%) on average, and at most by 0.18 eV (43%), for Cu in InP. That leaves out five in which VASP ended in another spin state, and those in which it gave no value. In 58 tests of r²SCAN, PBEsol and RPBE on small cells, these settings gave forces within 0.5% of those at 600 eV with the default cores.", "doubts": ["A charged defect's binding here includes the electrostatic potential of a charged line, which depends on the distance to the other core, and in a real crystal on its screening."], "charge": {"at_the_core": -2, "in_the_perfect_crystal": -2}, "binding_energy_eV": {"r²SCAN": 0.7, "HSE06": 0.76, "dielectric-dependent r²SCAN hybrid": 0.74}, "agreement": "All find attraction. They span 0.06 eV, or 8% of their mean size.", "by_charge": {"+3": {"r²SCAN at the core": "not calculated", "r²SCAN in the perfect crystal": "leaves holes in a band"}, "+2": {"r²SCAN at the core": "not calculated", "r²SCAN in the perfect crystal": "4 P at 2.27–2.29 Å, 0.0 μB, and metastable, as freeing carriers to a band gains 0.11 eV"}, "+1": {"r²SCAN at the core": "changes the other dislocation's bonds, probably by passing carriers to it", "r²SCAN in the perfect crystal": "4 P at 2.27–2.29 Å, 1.0 μB"}, "0": {"r²SCAN at the core": "changes the other dislocation's bonds, probably by passing carriers to it", "r²SCAN in the perfect crystal": "4 P at 2.28 Å, 0.0 μB"}, "−1": {"r²SCAN at the core": "4 P at 2.30–2.35 Å, 1.0 μB", "r²SCAN in the perfect crystal": "4 P at 2.28 Å, 1.0 μB", "binding_eV": {"r²SCAN": 0.88, "HSE06": 0.98}}, "−2": {"r²SCAN at the core": "4 P at 2.29–2.33 Å, 0.0 μB", "r²SCAN in the perfect crystal": "4 P at 2.26–2.27 Å, 0.0 μB", "binding_eV": {"r²SCAN": 0.7, "HSE06": 0.76}}, "−3": {"r²SCAN at the core": "4 P at 2.28–2.33 Å, 1.0 μB, but not stable while the clean core is neutral, so the core itself may hold these carriers", "r²SCAN in the perfect crystal": "not calculated"}}, "charge_levels": {"about": "Transitions between the charges that count, in eV above the perfect crystal's valence edge, so with no shallow, hydrogen-like ones. HSE06 has only the charges that r²SCAN makes stable in or near its gap, at the core or in the crystal. The core's are given only within the window in which the clean core stays neutral, as judged by the clean array's bands and by opening a bond to trap two carriers.", "r²SCAN": {"crystal's_gap": 1.85, "in_the_perfect_crystal": {"+1/0": 0.02, "0/−1": 0.19, "−1/−2": 0.63}, "window": [0.29, 1.0], "at_the_core": {"−1/−2": 0.81}, "binding_eV_with_the_Fermi_level_at_the_window's_ends": [0.88, 0.7]}, "HSE06": {"crystal's_gap": 2.23, "in_the_perfect_crystal": {"0/−1": 0.22, "−1/−2": 0.8}, "window": [0.36, 1.34], "at_the_core": {"−1/−2": 1.02}, "binding_eV_with_the_Fermi_level_at_the_window's_ends": [0.98, 0.76]}}, "structures_in_r²SCAN": {"about": "Of the main states. Atoms are given in Å from the guest, with z along the line, and at the core y normal to {111}. The crystal's nearest neighbours are 2.36 Å apart. A Löwdin charge depends on its basis, and suits only a comparison of the two places.", "clean_core": {"period_ang": 7.71, "in_7.71_ang_of_line": {"rings_of_3_4_5_or_7_atoms": {"5": 3}, "atoms_without_their_four_usual_neighbours": {"P bonded to 3 Ga and 1 P": 2}}, "shortest_and_longest_bonds_ang": {"Ga–P": [2.31, 2.46], "P–P": [2.26, 2.26]}, "least_and_greatest_bond_angle_deg": [90, 126]}, "at_the_core": {"ang_from_the_core's_middle": 1.7, "side": "level with its middle", "clean_site's_Voronoi_volume_percent_over_the_crystal's": 9.5, "clean_site's_neighbours": {"P": 4}, "electron's_potential_energy_at_the_clean_site_over_the_far_atoms'_eV": -0.38, "nearest_atoms": "4 P at 2.29–2.33 Å", "ang_off_its_site": 0.06, "host_atoms_that_moved_over_0.3_bonds": 0, "Lowdin_charge_e": 0.76, "moment_added_to_the_cell_muB": 0.0, "charge_correction_eV": 0.26, "atoms": ["Cu 0.00 0.00 0.00", "P 1.28 -0.76 1.73", "P 1.06 -0.70 -1.92", "P -0.19 2.24 -0.55", "P -1.90 -0.87 1.02", "Ga -1.33 3.10 1.25", "Ga 0.21 0.01 3.62", "Ga -1.96 -3.14 0.37", "Ga 1.98 3.14 -0.45", "Ga 1.32 -3.03 -1.90", "Ga 3.43 0.03 1.74", "Ga 3.28 0.03 -2.11", "Ga 1.38 -3.08 1.97", "P -1.91 -0.93 3.29", "Ga 0.23 0.01 -3.99", "P -0.14 2.35 3.28", "Ga -4.00 0.03 0.68", "Ga -1.29 3.11 -2.49"]}, "in_the_perfect_crystal": {"nearest_atoms": "4 P at 2.26–2.27 Å", "ang_off_its_site": 0.0, "host_atoms_that_moved_over_0.3_bonds": 0, "Lowdin_charge_e": 0.78, "moment_added_to_the_cell_muB": 0.0, "charge_correction_eV": 0.27, "atoms": ["Cu 0.00 0.00 0.00", "P 1.07 -0.76 -1.85", "P -2.14 -0.76 0.00", "P 0.00 2.27 0.00", "P 1.07 -0.76 1.85", "Ga -3.31 -0.03 -1.87", "Ga -1.07 3.13 -1.87", "Ga 2.16 3.13 0.00", "Ga -2.23 -3.07 0.00", "Ga -3.31 -0.03 1.87", "Ga -1.07 3.13 1.87", "Ga 0.04 -0.03 -3.80", "Ga 1.12 -3.07 -1.93", "Ga 3.27 -0.03 -1.93", "Ga 1.12 -3.07 1.94", "Ga 3.27 -0.03 1.94", "Ga 0.04 -0.03 3.80"]}}, "run_times": ["r²SCAN relaxation of the host alone in the dipole's cell, with a search for lower electronic states, in our DFT code (576 atoms): 46 s on one H200.", "a search of a defect's sites and shapes, with the learned potential PET-MAD, 2 runs (576 atoms): 205 to 236 s each on 16 vCPUs (AMD EPYC).", "r²SCAN relaxation of the defect in the dipole's cell, with a search for lower electronic states, in our DFT code, 16 runs (576 atoms): 60 to 371 s each on one H100.", "relaxations with a learned potential, and not DFT, 12 runs (576 atoms): 2 to 9 s each on one shared H100.", "HSE06 single point of the defect in the dipole's cell, with a search for lower electronic states, in our DFT code, 3 runs (576 atoms): 108 to 127 s each on one H100.", "HSE06 single point of the host alone in the dipole's cell, with a search for lower electronic states, in our DFT code (576 atoms): 86 s on one H100.", "r²SCAN relaxation of carriers that the clean core traps, in the dipole's cell, with a search for lower electronic states, in our DFT code, 2 runs (576 atoms): 45 to 58 s each on one H200.", "HSE06 single point of carriers that the clean core traps, in the dipole's cell, with a search for lower electronic states, in our DFT code (576 atoms): 82 s on one H200.", "dielectric-dependent r²SCAN hybrid single point of the defect in the dipole's cell, with a search for lower electronic states, in our DFT code (576 atoms): 134 s on one H100.", "dielectric-dependent r²SCAN hybrid single point of the host alone in the dipole's cell, with a search for lower electronic states, in our DFT code (576 atoms): 116 s on one H200.", "r²SCAN relaxation of the host alone in the perfect supercell, with a search for lower electronic states, in our DFT code (576 atoms): 35 s on one H200.", "r²SCAN relaxation of the defect in the perfect supercell, with a search for lower electronic states, in our DFT code, 9 runs (576 atoms): 60 to 188 s each on one H100.", "HSE06 single point of the defect in the perfect supercell, with a search for lower electronic states, in our DFT code, 5 runs (576 atoms): 116 to 521 s each on one H100.", "HSE06 single point of the host alone in the perfect supercell, with a search for lower electronic states, in our DFT code (576 atoms): 79 s on one H200.", "dielectric-dependent r²SCAN hybrid single point of the defect in the perfect supercell, with a search for lower electronic states, in our DFT code (576 atoms): 136 s on one H100.", "dielectric-dependent r²SCAN hybrid single point of the host alone in the perfect supercell, with a search for lower electronic states, in our DFT code (576 atoms): 112 s on one H200."]}